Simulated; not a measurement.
{"formula": "BaRhF5", "space_group": "C2/c", "property": "relaxed structure and formation energy", "method": {"name": "r²SCAN", "program": "dft", "known_error": "On oxides and halides in our tests, it missed measured formation enthalpies by 0.07 eV per atom and volumes by 1% on average. Its competing phases and elements may have used any of our builds. Put on one zero, their energies agreed within 0.13 meV per atom in nine of ten, but about one magnetic run in fifty ended in another state."}, "notes": ["DFT took every step of the relaxation. No distortion of lower symmetry was looked for, except any that an order of spins or orbitals brings, so the crystal may be unstable against one.", "The hull is built from a list of measured and predicted phases of these elements, in the same method. Most of those were relaxed by a learned potential and then loosely by DFT, which in a few left the potential's cell as it was.", "In our tests the cohesive energies of 22 transition metals missed by 0.4 eV per atom on average, and a compound carries its elements' errors in proportion.", "A label such as F1 counts that element's sites, in the structure's order.", "The formation energy is relative to bcc Ba, fcc Rh and F₂ molecules."], "caution": "Some of these results are doubtful; see the notes after them.", "structure": {"cell": {"a": 9.84, "b": 7.193, "c": 7.913, "beta": 115.03}, "sites": [["Ba", "4e", 0, 0.4513, 0.25], ["Rh", "4a", 0, 0, 0], ["F", "4e", 0, 0.0683, 0.25], ["F", "8f", 0.0209, 0.2711, 0.9716], ["F", "8f", 0.2181, 0.0331, 0.6177]], "relaxed_in": "r²SCAN", "before_relaxation": {"source": "a calculated one from the Alexandria database", "space_group": "C2/c", "cell": {"a": 9.882, "b": 7.285, "c": 8.041, "beta": 113.9}, "sites": [["Ba", "4e", 0, 0.4531, 0.25], ["Rh", "4a", 0, 0, 0], ["F", "4e", 0, 0.0702, 0.25], ["F", "8f", 0.0167, 0.2727, 0.9708], ["F", "8f", 0.2192, 0.0274, 0.6121]]}}, "values": {"formation_energy_eV_per_atom": -2.792, "energy_above_hull_meV_per_atom": 118, "cohesive_energy_eV_per_atom": 4.49, "band_gap_eV": 1.04, "gap_is_direct": false, "least_direct_gap_eV": 1.05, "density_g_per_cm3": 4.39, "volume_Å3_per_atom": 18.12, "magnetic_order": "none", "dimensions_of_bonding": 3, "is_polar": false, "nearest_neighbours_Å": {"Rh–F": 1.96, "Ba–F": 2.52}, "neighbours": {"Ba": "7 F at 2.52 to 2.75 Å [distorted BaF₇ pentagonal bipyramid]", "Rh": "6 F (2 at 1.96, 2 at 1.98 and 2 at 2.04 Å) [RhF₆ octahedron, angles 85 to 95°]", "F1": "2 Rh at 2.04 Å (152° apart) and 1 Ba at 2.75 Å", "F2": "1 Rh at 1.98 Å and 2 Ba at 2.61 and 2.64 Å", "F3": "1 Rh at 1.96 Å and 1 Ba at 2.52 Å"}, "shortest_distances_of_other_pairs_Å": {"Ba–Rh": 3.8, "Rh–Rh": 3.96}, "lowest_mixture_of_other_formulas": [{"formula": "RhF3", "space_group": "R-3c", "share_of_atoms": 0.571, "formation_energy_eV_per_atom": -1.811, "structure_is_from": "the Materials Project"}, {"formula": "BaF2", "space_group": "Fm-3m", "share_of_atoms": 0.429, "formation_energy_eV_per_atom": -4.183, "structure_is_from": "the Materials Project"}], "energy_above_that_mixture_meV_per_atom": 36}, "notes_on_the_results": {"notes": ["Through its 7 F, Ba shares edges with 2 Ba and 2 Rh, and corners with 4 Rh. Through its 6 F, Rh shares edges with 2 Ba, and corners with 4 Ba and 2 Rh (Rh–F–Rh 152°).", "The crystal lies 118 meV per atom above another structure of this formula, one built by analogy with a form of BaMnF₅, in space group P2_12_12_1. That structure has a formation energy of −2.910 eV per atom and 14.2 Å³ per atom, and is listed with 28 atoms in its primitive cell. On its own mesh of k-points, that structure's gap is 2.2 eV in r²SCAN.", "No moments survive from a start with parallel spins.", "The band gap is indirect, from the zone-boundary point k = (1, 0, 0) to a point near k = (0, 0.58, 0). The least direct gap lies at the zone-boundary point k = (1, 0, 0). Here k is in the reciprocal axes of the conventional cell.", "In our tests on compounds of Rh, Ir, Pd, Pt or Au with oxygen or a halogen, so narrow a gap in r²SCAN was typically 45 to 65% narrower than HSE06's, which may itself be too wide."]}, "run_times": {"relaxation_and_ground_state": ["The learned potential PET-MAD, first guess at the structure, which DFT may not use (14 atoms): 13 s on 4 vCPUs (AMD EPYC).", "r²SCAN single point, 4 runs (14 atoms): from 17 s (48 k-points, spin-polarised) to 21 s (45 k-points, spin-polarised) on 4 vCPUs (AMD EPYC), summing to 75 s.", "r²SCAN single point (14 atoms, 240 k-points): 10 s on 16 vCPUs (AMD EPYC).", "r²SCAN relaxation, 3 runs (14 atoms): from 8 s (45 k-points, 4 steps) to 16 s (45 k-points, 9 steps) on 16 vCPUs (AMD EPYC), summing to 35 s.", "r²SCAN single point with band energies, 2 runs (14 atoms, 45 k-points): 11 s (bands at 56 k-points) and 13 s (bands at 107 k-points) on 16 vCPUs (AMD EPYC).", "Together these used 24 vCPU-minutes."]}}